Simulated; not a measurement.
{"formula": "BaV2O5", "space_group": "Pmmn", "property": "magnetic ordering temperature, exchange couplings and magnons", "method": {"name": "r²SCAN+U (U = 1 eV on V) fit to collinear orders' energies, with a classical Monte Carlo", "program": "The DFT code and UppASD 6.0.2", "known_error": "On oxides and fluorides with a U it was mostly too low, and came within a quarter of the measured ordering temperature for 7 of 9 in our first test but only 1 of 11 in a second, where it gave 0.1 to 2 times the measured one, and it was far too high for a ferromagnetic iodide."}, "notes": ["These values belong to the calculated collinear order, which may well not be the real one, and another order would have others.", "The couplings are from the energies of collinear orders, with the relaxed crystal held. 14 runs were made, in cells of up to 32 atoms. The k-meshes have 20 to 40 points.", "The Curie–Weiss temperature is much rougher than an ordering temperature, and can have the wrong sign where couplings compete.", "A coupling's neighbours are the number of such pairs that an atom of its first site has, on average.", "With the same couplings, quantum spins S would have mean-field and Curie–Weiss temperatures (S + 1)/S times as large as these classical ones.", "With a U the couplings and magnons may still be too strong. Classical spins order too low, which can hide that in the temperature.", "The remaining notes are on the crystal's structure and ground state.", "r²SCAN+U can choose the wrong magnetic order, or give one to a crystal that really has none.", "A U can give moments to a compound with one d electron that really has none, as it does the metal SrVO₃, and VO₂, whose ions really pair."], "caution": "Some of these results are doubtful; see the notes after them.", "values": {"neel_temperature_K": 41, "mean_field_temperature_K": 105, "curie_weiss_temperature_K": 18, "model_keeps_the_order": true, "magnon_bandwidth_meV": 78, "fastest_magnon_speed_km_per_s": 14, "mean_spins_with_what_they_induce_μB": {"V": 1.0}, "chief_couplings": [{"pair": "V–V", "distance_Å": 3.02, "neighbours": 2, "spins": "parallel", "J_meV": 7.3}, {"pair": "V–V", "distance_Å": 3.38, "neighbours": 1, "spins": "opposed", "J_meV": -10.0}, {"pair": "V–V", "distance_Å": 3.85, "neighbours": 2, "spins": "parallel", "J_meV": 0.7}, {"pair": "V–V", "distance_Å": 5.12, "neighbours": 2, "spins": "opposed", "J_meV": -0.7}, {"pair": "V–V", "distance_Å": 5.87, "neighbours": 4, "spins": "opposed", "J_meV": 0.05}]}, "structure": {"origin_choice": 2, "cell": {"a": 3.852, "b": 10.876, "c": 5.546}, "sites": [["Ba", "2a", 0.25, 0.25, 0.112], ["V", "4e", 0.25, 0.5947, 0.4026], ["O", "2b", 0.25, 0.75, 0.5597], ["O", "4e", 0.25, 0.0739, 0.506], ["O", "4e", 0.25, 0.6086, 0.1066]], "relaxed_in": "r²SCAN+U (U = 1 eV on V)", "starting_structure": "a guess, made by putting other elements into another crystal's structure, and relaxing or resizing it with learned potentials"}, "ground_state": {"method": "r²SCAN+U", "program": "dft", "energy_above_hull_meV_per_atom": 37, "magnetic_order": "antiferromagnetic"}, "notes_on_the_results": {"notes": ["They are fitted to E = −Σ J e·e over pairs of unit vectors, so a positive J favours parallel spins. There are 7 couplings, out to 5.9 Å, which take in those of longer bonds. Of the couplings, 2 are too small to tell from none, and taken as none. The fit misses the energies by 0.11 meV per spin, where those energies span 26 meV per spin.", "All of one atom's couplings add up to: V +27.2 meV. In such a sum each counts as positive where it favours this order. In the model, parallel spins lie 11 meV per spin above this order, with the structure held.", "In the model this order is stable against every small turn, so no spiral, canting or other order lies lower.", "In one direction its order has next to no stiffness, since its layers or chains are hardly coupled or since couplings cancel, and a lone layer or chain of such spins never quite orders. So the Monte Carlo's figure is only an estimate: the temperature at which the order spreads across the finite sample that was simulated, or across one of its layers. Whether and where the real crystal orders would depend on its anisotropy and on quantum fluctuations, which are left out.", "The magnons are from linear spin-wave theory without anisotropy. The long waves' speed in the slowest direction couldn't be settled."]}, "run_times": {"this_property": ["r²SCAN+U single point, 11 runs (spin-polarised): from 16 s (16 atoms, 40 k-points) to 37 s (32 atoms, 24 k-points) on 4 vCPUs (AMD EPYC), summing to 4.5 min.", "r²SCAN+U single point, 3 runs (32 atoms, 24 k-points, spin-polarised): 8 to 11 s each on 16 vCPUs (AMD EPYC), summing to 27 s.", "UppASD, classical Heisenberg Monte Carlo temperature scan with the model's ground state and spin waves (4 spins and 22 couplings per cell, supercells of some thousands of spins): 42 s on 16 vCPUs (AMD EPYC).", "Together these used 36 vCPU-minutes."]}}